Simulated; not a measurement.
{"formula": "Bi2Se2IBr", "space_group": "P3m1", "property": "orbital make-up of the electronic states", "method": {"name": "r²SCAN+rVV10, with Löwdin's projections of the states", "program": "our DFT code", "known_error": "In our tests on 61 crystals, our DFT code and VASP agreed within 0.05 eV on a centre and 1 point on a share nine times in ten, but another choice of orbitals often changes a share by 10 to 60% of itself, and typically moves a centre by 0.1 eV, or by 0.3 for an early metal's d and 0.7 for a metal's p."}, "notes": ["Our DFT code projects the states on free atoms' orbitals, made orthogonal by Löwdin's method, and our own script averages over energy, so counts and shares are approximate.", "A shell's centre is the mean energy of the middle 80% of its filled states, over all its element's atoms, and its marks are the means around their 10% and 90% points. Its count includes its share of the bonds, so a formally empty shell has one too.", "Energies are from the valence-band top, and states are counted down to −17 eV. A shell may have gaps between its marks, so its centre is a mean and needn't be a level. Weight in a distant band can pull a mark far out, and the centre too.", "The shares of the highest filled and the lowest empty state are means over any states that are degenerate with them. Those within 0.3 eV can differ, since a flatter band nearby can outweigh that state.", "The rest of the states lies in shells that aren't named, such as most elements' outer s, or in no orbital, as between the atoms.", "These states are calculated without spin–orbit coupling, which would split Bi 6p, Br 4p, I 5p and Se 4p, and could mix or swap the make-up of the band edges.", "The remaining notes are on the crystal's structure and ground state.", "The ground state's two gaps alone don't show whether spin–orbit coupling has inverted the bands.", "Without spin–orbit coupling, the gap in r²SCAN+rVV10 of a compound of Pb, Bi or Po can be far wider than the real one, as it is in PbTe and Bi₂Te₃.", "With spin–orbit coupling a gap in r²SCAN+rVV10 is usually too narrow, unless the bands are inverted, so it needn't be nearer the real one than the gap without."], "values": {"filled_shells": {"Bi 6s": {"electrons_per_atom": 2.0, "centre_eV": -10.1, "lower_mark_eV": -13.2, "upper_mark_eV": -3.7}, "Bi 6p": {"electrons_per_atom": 2.3, "centre_eV": null, "lower_mark_eV": null, "upper_mark_eV": -1.6}, "Se 4p": {"electrons_per_atom": 4.5, "centre_eV": -1.98, "lower_mark_eV": -4.6, "upper_mark_eV": -0.5}, "I 5p": {"electrons_per_atom": 5.3, "centre_eV": -1.75, "lower_mark_eV": -3.6, "upper_mark_eV": -0.5}, "Br 4p": {"electrons_per_atom": 5.4, "centre_eV": -2.48, "lower_mark_eV": -4.0, "upper_mark_eV": -1.1}}, "shares_within_0.3_eV_of_the_valence_band_top_percent": {"Se 4p": 56, "I 5p": 25, "Bi 6s": 11, "Br 4p": 4, "Bi 6p": 3, "the rest": 2}, "shares_within_0.3_eV_of_the_conduction_band_bottom_percent": {"Bi 6p": 72, "Br 4p": 8, "Se 4p": 6, "I 5p": 1, "the rest": 14}, "shares_of_the_highest_filled_state_percent": {"Se 4p": 67, "I 5p": 14, "Bi 6s": 12, "Br 4p": 4, "Bi 6p": 1, "the rest": 2}, "shares_of_the_lowest_empty_state_percent": {"Bi 6p": 73, "Br 4p": 8, "Se 4p": 3, "the rest": 15}}, "structure": {"cell": {"a": 4.17, "c": 13.2}, "sites": [["Bi", "1a", 0, 0, 0], ["Bi", "1b", "1/3", "2/3", 0.4814], ["Se", "1a", 0, 0, 0.3667], ["Se", "1b", "1/3", "2/3", 0.8845], ["I", "1c", "2/3", "1/3", 0.6459], ["Br", "1c", "2/3", "1/3", 0.1438]], "relaxed_in": "r²SCAN+rVV10", "starting_structure": "a calculated one from the Open Quantum Materials Database"}, "ground_state": {"method": "r²SCAN+rVV10", "program": "our DFT code", "energy_above_hull_meV_per_atom": 10, "magnetic_order": "none"}, "notes_on_the_results": {"notes": ["Part of Bi 6p lies far down, among the s bands, which pull its lower mark down to −10.4 eV, and can pull its centre too, which comes out at −3.68 eV, so neither is given as a value."]}, "run_times": {"this_property": ["Our DFT code, r²SCAN+rVV10 single point with density of states (6 atoms, 147 k-points, 1,125-point k-mesh for the density of states): 29 s on 16 vCPUs (Intel Xeon)."]}}